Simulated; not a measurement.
{"material": "amorphous SiO₂/largely crystalline HfO₂ with an oxide layer of 75% Ti and 25% Li", "family": "dipole layers between amorphous silica and largely crystalline hafnia", "design": {"dopant": "Li", "codopant": "Ti", "share": 75}, "added_cations_1e14_per_cm2": {"Li": 1.81, "Ti": 5.44}, "method": "Learned potentials made this structure. NEP89 quenched the two films, and PET-MAD relaxed them, and then, with every mass set to 25 u, melted the middle of the stack at 5000 K, held it at 3200 K for 4.5 ps, cooled it to 1400 K in 9 ps and then to 100 K, and relaxed it. r²SCAN at 500 eV (PAW, Γ point, dipole correction) then relaxed it for up to 12 steps, towards 0.12 eV/Å. Atoms tagged 0 stayed where the potentials put them, and those tagged 2 moved as one body. The undoped stacks' and crystalline oxides' values were calculated beforehand in the DFT code, with the same PAW files. A threshold shift is the vacuum step of a blank, which is the same stack with a layer of HfO₂, less this stack's.", "check_against_measurements": "This method missed its check: for six elements, differences between mean shifts were 0.32 V off, where 0.25 was allowed and predicting no change gives 0.44. That supports a large change's direction, and not its size. The other quantities are unchecked. No measured shift was compared for Li. Measured with Ti alone, in other stacks: about +0.25 V for 1 nm of its oxide (Maeng et al., Applied Physics Letters 96, 082905, 2010).", "limits": "There is no silicon channel, gate metal or fixed charge, and the layer was put at the interface by hand. The potentials have no explicit long-range electrostatics. PET-MAD's energies favour large dipoles more than r²SCAN's do, so it probably exaggerates differences between layers. The slab's free faces can set its gap. The melt's height is fixed by an assumed volume for each oxide, which the added thickness mostly repeats.", "note": "This is one small glass. Its step scatters from glass to glass by 0.6 to 1.2 V, depending on the layer, so only the mean of many is a prediction. A state's shares are as the DFT code divides it among the atoms, and another division would give other shares.", "zero_of_the_shifts": "The blank only adds HfO₂ to HfO₂, which should shift nothing, yet its vacuum step lies 0.26 ± 0.05 V from that of the stack with no layer, for an unknown cause. So the zero of these shifts is unsure by about that much, and those from the blank were mostly more negative than the measured ones.", "threshold_shift_of_all_cells_V": {"mean": -0.454, "standard_error": 0.077, "cells": 128, "mean_from_the_stack_with_no_layer": -0.189}, "r2SCAN": {"vacuum_step_hafnia_less_silica_eV": -0.622, "slab_gap_eV": 2.94, "highest_filled_state_shares": {"O": 0.95, "Si": 0.0, "Hf": 0.05, "Ti": 0.0, "Li": 0.0}, "lowest_empty_state_shares": {"O": 0.21, "Si": 0.01, "Hf": 0.03, "Ti": 0.75, "Li": 0.0}, "threshold_shift_V": -0.152, "largest_force_left_eV_per_angstrom": 0.074, "dopants": {"Li": {"effective_coordination_number": 2.99, "oxygen_bond_angstrom": 2.017, "share_of_its_oxygens_on_Si": 0.5, "share_of_its_oxygens_on_Hf": 0.67}, "Ti": {"effective_coordination_number": 4.91, "oxygen_bond_angstrom": 1.909, "share_of_its_oxygens_on_Si": 0.32, "share_of_its_oxygens_on_Hf": 0.72}}, "Si_O_Si_bridges": 41, "oxygens_on_one_Si": 14, "O_O_bonds": 0}, "structure_from_the_learned_potentials": {"cell_angstrom": [10.5, 10.5, 29.0], "elements": "O O O O O O Si O O O O Si O Si O O O O O O Si Si O O O Si O O Si Si O O Si O O O Si Si O O O Si O Si O Si O O O O O Si Si Si O O Si Si O Si O Si O Si O O O Si O O O Si O O O Hf O O O Hf Hf Hf O O O Hf Hf O O O O O O O O O O O Hf O O Hf O Hf O Hf O O Hf Hf O O Hf O O Hf Hf Hf O O O O O Hf Hf Hf O O O O O O Hf O O O Hf Hf O O Hf Hf O O O O O Ti O Li O Ti O Li O O O O O O Ti Ti Ti O Ti", "tags": "100011010110110101000100011010111101001101001011100110001101101100100010121122221211212212122221111112212112212121122112222121111212211211122212111111111111111111111", "positions_angstrom": [[0.276, 5.618, 13.014], [0.661, 9.747, 8.393], [6.392, 0.08, 6.128], [7.056, 6.276, 8.018], [9.465, 0.93, 11.802], [6.753, 4.352, 10.052], [3.548, 4.322, 8.64], [4.041, 0.252, 13.401], [1.014, 5.761, 5.77], [0.956, 9.662, 10.919], [0.688, 7.185, 15.294], [2.032, 4.522, 6.069], [4.12, 6.076, 12.478], [7.333, 9.185, 10.026], [0.21, 8.219, 6.275], [8.659, 2.027, 9.633], [8.786, 9.761, 7.118], [3.63, 5.287, 9.948], [6.623, 9.384, 8.542], [3.448, 2.837, 9.287], [7.683, 5.137, 8.949], [0.865, 5.18, 18.805], [4.848, 4.446, 7.67], [6.923, 8.059, 6.192], [3.56, 4.6, 5.417], [10.296, 6.129, 9.733], [4.862, 3.664, 11.656], [0.083, 6.417, 8.181], [1.453, 10.492, 9.6], [8.781, 2.547, 8.142], [3.461, 7.136, 14.897], [2.36, 4.22, 12.093], [2.541, 0.801, 13.679], [9.365, 8.704, 12.529], [0.452, 0.403, 6.014], [10.462, 3.152, 12.114], [10.4, 6.648, 6.571], [6.131, 1.59, 6.695], [0.6, 4.869, 10.34], [8.967, 9.066, 9.924], [1.228, 3.154, 5.62], [0.787, 4.559, 11.932], [7.602, 1.926, 7.254], [0.953, 1.858, 6.581], [0.254, 7.318, 10.69], [5.069, 4.354, 6.064], [8.717, 5.904, 9.928], [6.878, 8.138, 11.184], [7.258, 2.345, 11.784], [2.431, 1.623, 7.19], [10.278, 2.245, 7.635], [0.424, 1.684, 11.557], [8.113, 1.294, 10.94], [3.51, 1.493, 8.383], [5.62, 2.829, 5.743], [5.017, 1.381, 7.849], [4.517, 6.317, 14.037], [6.47, 3.747, 11.552], [8.871, 6.285, 6.085], [3.737, 4.825, 11.516], [0.891, 1.489, 10.009], [7.275, 6.494, 6.426], [8.203, 6.46, 13.214], [10.1, 8.731, 11.074], [2.263, 4.556, 7.681], [8.531, 4.134, 8.01], [7.071, 0.138, 10.684], [10.399, 9.663, 6.947], [6.222, 5.468, 5.671], [3.064, 0.186, 9.192], [1.722, 1.303, 12.402], [7.186, 9.444, 7.007], [9.045, 5.394, 15.386], [4.028, 10.291, 23.571], [3.495, 2.806, 17.575], [9.341, 7.705, 19.461], [9.264, 2.644, 21.569], [7.524, 7.85, 23.525], [7.53, 10.293, 23.573], [5.776, 3.892, 23.153], [5.785, 2.682, 19.402], [7.527, 1.233, 22.048], [1.687, 0.748, 17.764], [7.418, 3.74, 16.086], [4.026, 2.598, 23.52], [2.006, 9.92, 16.267], [4.03, 6.478, 22.047], [9.277, 0.114, 21.759], [8.504, 8.152, 15.004], [4.025, 5.041, 23.579], [1.575, 3.926, 19.451], [2.27, 2.638, 21.568], [0.531, 5.038, 23.583], [9.272, 7.892, 21.568], [5.779, 0.115, 21.756], [9.017, 1.624, 17.778], [4.09, 1.668, 19.964], [9.114, 6.838, 17.675], [2.371, 2.166, 19.114], [5.882, 8.276, 17.966], [7.55, 1.718, 20.003], [5.78, 9.143, 23.145], [5.773, 2.641, 21.565], [10.242, 0.037, 18.27], [7.526, 5.042, 23.583], [9.156, 2.788, 19.449], [6.851, 6.194, 16.948], [0.521, 2.596, 23.524], [9.274, 3.892, 23.158], [5.791, 6.396, 18.974], [5.779, 5.362, 21.763], [5.903, 1.23, 17.972], [7.527, 6.481, 22.053], [4.006, 6.833, 19.82], [2.423, 4.751, 15.719], [2.281, 9.14, 23.146], [0.531, 6.475, 22.051], [3.772, 3.305, 15.719], [7.671, 3.966, 18.702], [2.286, 7.887, 21.561], [7.52, 2.599, 23.526], [4.034, 7.848, 23.519], [9.279, 5.365, 21.771], [2.517, 8.06, 19.188], [4.027, 1.229, 22.046], [7.076, 5.313, 14.601], [0.367, 6.31, 19.914], [3.763, 9.591, 18.906], [0.34, 1.464, 19.807], [0.536, 7.846, 23.518], [0.575, 8.913, 19.321], [2.279, 5.36, 21.761], [9.278, 9.144, 23.151], [1.666, 10.118, 14.344], [7.556, 6.661, 19.907], [0.529, 10.287, 23.576], [7.459, 1.658, 16.275], [7.696, 8.238, 16.809], [6.731, 10.045, 16.277], [2.275, 0.112, 21.757], [0.526, 1.228, 22.05], [2.277, 3.891, 23.153], [6.99, 4.375, 12.928], [5.78, 7.89, 21.561], [2.672, 1.994, 14.781], [8.56, 9.273, 18.446], [10.49, 9.808, 16.483], [2.14, 6.521, 16.06], [6.604, 9.692, 13.594], [9.567, 10.054, 14.737], [5.984, 7.049, 14.092], [8.359, 5.003, 17.27], [5.62, 1.834, 15.164], [8.689, 2.378, 13.388], [4.144, 10.144, 16.138], [2.459, 8.212, 17.133], [4.953, 4.878, 14.788], [1.867, 6.119, 17.982], [8.601, 1.259, 14.846], [10.046, 4.433, 18.152], [7.477, 8.204, 12.98], [5.388, 0.082, 14.641], [9.78, 6.63, 14.234], [5.221, 4.523, 18.943], [5.137, 10.013, 17.723]]}, "structure_after_r2SCAN": {"cell_angstrom": [10.5, 10.5, 29.0], "elements": "O O O O O O Si O O O O Si O Si O O O O O O Si Si O O O Si O O Si Si O O Si O O O Si Si O O O Si O Si O Si O O O O O Si Si Si O O Si Si O Si O Si O Si O O O Si O O O Si O O O Hf O O O Hf Hf Hf O O O Hf Hf O O O O O O O O O O O Hf O O Hf O Hf O Hf O O Hf Hf O O Hf O O Hf Hf Hf O O O O O Hf Hf Hf O O O O O O Hf O O O Hf Hf O O Hf Hf O O O O O Ti O Li O Ti O Li O O O O O O Ti Ti Ti O Ti", "tags": "100011010110110101000100011010111101001101001011100110001101101100100010121122221211212212122221111112212112212121122112222121111212211211122212111111111111111111111", "positions_angstrom": [[0.243, 5.763, 12.906], [0.661, 9.747, 8.393], [6.392, 0.08, 6.128], [7.056, 6.276, 8.018], [9.49, 1.012, 11.785], [6.728, 4.394, 10.05], [3.548, 4.322, 8.64], [4.236, 0.766, 13.143], [1.014, 5.761, 5.77], [1.01, 9.728, 10.923], [0.714, 7.582, 15.032], [2.032, 4.522, 6.069], [4.143, 6.334, 12.324], [7.356, 9.282, 10.015], [0.21, 8.219, 6.275], [8.674, 2.125, 9.661], [8.786, 9.761, 7.118], [3.642, 5.322, 9.912], [6.623, 9.384, 8.542], [3.448, 2.837, 9.287], [7.683, 5.137, 8.949], [1.011, 5.745, 18.62], [4.848, 4.446, 7.67], [6.923, 8.059, 6.192], [3.56, 4.6, 5.417], [10.304, 6.157, 9.723], [4.894, 3.851, 11.761], [0.083, 6.417, 8.181], [1.454, 10.525, 9.578], [8.781, 2.547, 8.142], [3.516, 7.557, 14.667], [2.401, 4.401, 12.142], [2.69, 1.094, 13.462], [9.541, 8.729, 12.544], [0.452, 0.403, 6.014], [10.464, 3.27, 12.042], [10.4, 6.648, 6.571], [6.131, 1.59, 6.695], [0.676, 4.937, 10.304], [8.995, 9.174, 9.952], [1.228, 3.154, 5.62], [0.822, 4.666, 11.902], [7.602, 1.926, 7.254], [0.953, 1.858, 6.581], [0.287, 7.391, 10.604], [5.069, 4.354, 6.064], [8.732, 5.894, 9.933], [6.89, 8.282, 11.183], [7.227, 2.417, 11.794], [2.431, 1.623, 7.19], [10.278, 2.245, 7.635], [0.419, 1.796, 11.466], [8.115, 1.385, 10.96], [3.51, 1.493, 8.383], [5.62, 2.829, 5.743], [5.017, 1.381, 7.849], [4.549, 6.668, 13.862], [6.5, 3.854, 11.584], [8.871, 6.285, 6.085], [3.766, 4.989, 11.502], [0.848, 1.519, 9.918], [7.275, 6.494, 6.426], [8.192, 6.701, 13.093], [10.163, 8.796, 11.047], [2.263, 4.556, 7.681], [8.531, 4.134, 8.01], [7.075, 0.259, 10.599], [10.399, 9.663, 6.947], [6.222, 5.468, 5.671], [3.064, 0.186, 9.192], [1.804, 1.553, 12.218], [7.186, 9.444, 7.007], [9.089, 5.886, 15.263], [4.153, 10.922, 23.362], [3.613, 3.317, 17.337], [9.471, 8.3, 19.261], [9.39, 3.276, 21.361], [7.65, 8.482, 23.317], [7.655, 10.925, 23.365], [5.901, 4.524, 22.945], [5.91, 3.253, 19.2], [7.652, 1.865, 21.84], [1.801, 1.328, 17.552], [7.497, 4.211, 15.985], [4.151, 3.23, 23.312], [2.149, 10.497, 16.028], [4.156, 7.11, 21.839], [9.402, 0.746, 21.551], [8.454, 8.556, 14.811], [4.15, 5.673, 23.37], [1.789, 4.515, 19.216], [2.396, 3.27, 21.359], [0.656, 5.669, 23.374], [9.398, 8.524, 21.359], [5.904, 0.747, 21.547], [9.129, 2.178, 17.573], [4.216, 2.244, 19.752], [9.224, 7.392, 17.489], [2.489, 2.716, 18.915], [5.989, 8.818, 17.789], [7.671, 2.287, 19.796], [5.905, 9.775, 22.937], [5.898, 3.273, 21.356], [10.388, 0.614, 18.012], [7.651, 5.674, 23.374], [9.268, 3.348, 19.247], [6.934, 6.71, 16.814], [0.646, 3.227, 23.315], [9.4, 4.524, 22.949], [5.907, 6.941, 18.821], [5.904, 5.994, 21.555], [6.015, 1.772, 17.774], [7.652, 7.113, 21.844], [4.109, 7.428, 19.6], [2.437, 5.191, 15.494], [2.406, 9.772, 22.937], [0.656, 7.107, 21.842], [3.748, 3.71, 15.48], [7.79, 4.542, 18.54], [2.412, 8.519, 21.352], [7.645, 3.231, 23.317], [4.16, 8.48, 23.31], [9.404, 5.997, 21.562], [2.605, 8.6, 18.918], [4.152, 1.861, 21.837], [7.138, 5.631, 14.487], [0.524, 6.906, 19.697], [3.837, 10.152, 18.627], [0.462, 2.061, 19.596], [0.661, 8.478, 23.309], [0.702, 9.496, 19.084], [2.404, 5.992, 21.552], [9.403, 9.776, 22.942], [1.952, 10.31, 14.086], [7.688, 7.27, 19.708], [0.654, 10.919, 23.368], [7.569, 2.166, 16.122], [7.766, 8.746, 16.655], [6.855, 10.569, 16.088], [2.4, 0.744, 21.548], [0.651, 1.859, 21.842], [2.402, 4.523, 22.945], [7.162, 4.498, 12.896], [5.905, 8.522, 21.352], [2.682, 2.209, 14.682], [8.698, 9.835, 18.214], [10.623, 10.408, 16.212], [2.177, 6.994, 15.818], [6.705, 10.086, 13.425], [9.543, 10.498, 14.541], [6.009, 7.4, 13.912], [8.497, 5.586, 17.107], [5.702, 2.338, 14.974], [8.709, 2.899, 13.242], [4.303, 10.633, 15.907], [2.519, 8.757, 16.854], [4.995, 5.253, 14.632], [1.976, 6.678, 17.746], [8.662, 1.741, 14.661], [10.176, 5.002, 18.011], [7.423, 8.48, 12.992], [5.525, 0.598, 14.45], [9.834, 7.034, 13.932], [5.32, 5.081, 18.769], [5.26, 10.558, 17.522]]}, "run_times": ["melt and quench of 2 cells with the learned potential PET-MAD, 64 runs (165 atoms): 2,270 to 5,485 s each on 4 vCPUs (AMD EPYC, Intel Xeon).", "r²SCAN relaxation, 128 runs (165 atoms): 124 to 843 s each on 16 vCPUs (AMD EPYC, Intel Xeon).", "HSE06 single point, 4 runs (165 atoms): 485 to 1,230 s each on 16 vCPUs (AMD EPYC, Intel Xeon)."]}